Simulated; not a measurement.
{"formula": "Ag2CuFeF7", "space_group": "C2/c", "property": "phonon spectrum", "method": {"name": "harmonic phonons by finite displacements in r²SCAN+U", "program": "The DFT code for the forces and phonopy 4.13 for the interpolation, with our own scripts for the force constants and sums", "known_error": "In our tests of r²SCAN on magnetic insulators, mostly with a U, the highest optical frequency at Γ, without any longitudinal shift, was typically 1% from the measured one and at worst 35% (17 crystals), and the entropy, which lacks the spins' part, up to 22% too low (4)."}, "notes": ["The force constants are from frozen waves at 6 distinct wavevectors, on a superlattice that is at least 14 Å across.", "The LO–TO splitting is from Born charges and ε∞ found by perturbation theory with PBEsol+U, on the crystal as relaxed in PBEsol+U, with a U of 7 eV on Cu and 3.5 eV on Fe, so the longitudinal modes and the highest frequency are less sure than the rest.", "The sums over the modes are given whether or not the crystal survives to each temperature, and leave out anharmonicity, thermal expansion and the spins' part.", "An instability between the calculated wavevectors could be missed, as could a weak one to a uniform strain.", "The Debye temperature is that of a Debye spectrum with the same mean frequency, and can lie far from the usual one, which rests on the sound waves.", "The dispersion's lines are in the reciprocal axes of the conventional cell, and run from Γ up to the wave that doubles the primitive cell. A point with * is interpolated, which is least sure for the lowest branches, and can make a real mode imaginary. At ζ = 0 the longitudinal modes have their shift for that direction.", "Wavevectors q are in the reciprocal axes of the conventional cell.", "The remaining notes are on the crystal's structure and ground state.", "r²SCAN+U can choose the wrong magnetic order, or give one to a crystal that really has none."], "caution": "The crystal's structure or ground state is in some doubt; see the notes after the results.", "values": {"has_imaginary_modes": false, "highest_frequency_cm-1": 584, "optical_frequencies_at_gamma_cm-1": [35, 41, 46, 51, 54, 58, 60, 61, 64, 67, 75, 94, 98, 102, 107, 109, 119, 132, 137, 139, 151, 151, 153, 159, 160, 166, 171, 174, 178, 184, 191, 194, 199, 212, 224, 227, 232, 234, 262, 262, 272, 272, 277, 289, 292, 294, 344, 344, 346, 347, 375, 404, 416, 458, 460, 480, 483, 485, 492, 516, 521, 534, 569], "frequencies_at_zone_boundary_cm-1": {"q = (1/2, 1/2, 1/2)": [20, 36, 40, 45, 46, 47, 52, 56, 59, 65, 70, 73, 78, 89, 92, 96, 102, 105, 113, 117, 122, 130, 135, 142, 149, 162, 162, 166, 171, 180, 184, 195, 196, 203, 210, 217, 220, 226, 236, 243, 250, 257, 262, 267, 271, 277, 283, 284, 288, 311, 316, 359, 362, 379, 419, 420, 451, 451, 457, 472, 496, 518, 528, 536, 570, 577], "q = (1, 0, 0)": [27, 33, 40, 50, 54, 56, 56, 57, 63, 66, 68, 68, 75, 80, 94, 99, 103, 108, 110, 112, 122, 132, 136, 145, 151, 160, 160, 165, 172, 173, 174, 174, 198, 204, 208, 213, 222, 225, 237, 246, 248, 255, 261, 264, 269, 276, 283, 293, 299, 300, 310, 368, 381, 386, 409, 441, 444, 457, 461, 462, 474, 498, 528, 552, 563, 582], "q = (1/2, 1/2, 0)": [30, 35, 38, 41, 44, 46, 53, 63, 63, 66, 71, 74, 85, 86, 88, 99, 101, 103, 112, 115, 122, 125, 134, 138, 144, 159, 162, 168, 168, 178, 179, 186, 193, 200, 206, 212, 220, 228, 231, 237, 240, 247, 254, 272, 277, 280, 282, 289, 294, 300, 347, 363, 372, 383, 400, 438, 456, 460, 472, 473, 483, 496, 521, 531, 573, 576], "q = (0, 0, 1/2)": [35, 35, 42, 42, 50, 50, 59, 59, 60, 60, 71, 71, 77, 77, 96, 96, 103, 103, 110, 110, 126, 126, 141, 141, 147, 147, 160, 160, 184, 184, 189, 189, 194, 194, 212, 212, 222, 222, 235, 235, 252, 252, 263, 263, 283, 283, 290, 290, 298, 298, 349, 349, 365, 365, 431, 431, 446, 446, 462, 462, 495, 495, 534, 534, 571, 571], "q = (1, 0, 1/2)": [35, 35, 43, 43, 44, 44, 58, 58, 65, 65, 67, 67, 79, 79, 86, 86, 103, 103, 121, 121, 129, 129, 142, 142, 149, 149, 168, 168, 175, 175, 182, 182, 198, 198, 222, 222, 229, 229, 242, 242, 254, 254, 264, 264, 272, 272, 289, 289, 299, 299, 326, 326, 377, 377, 410, 410, 455, 455, 462, 462, 518, 518, 523, 523, 577, 577]}, "dispersion_cm-1": {"(ζ, 0, 0)": {"ζ = 0": [0, 0, 0, 35, 41, 46, 51, 56, 58, 59, 61, 67, 68, 78, 95, 100, 102, 107, 109, 119, 132, 137, 140, 151, 153, 157, 160, 162, 166, 174, 178, 182, 184, 191, 194, 199, 212, 224, 227, 234, 238, 262, 264, 272, 272, 289, 292, 295, 302, 344, 346, 346, 347, 375, 404, 416, 459, 460, 483, 485, 489, 516, 520, 534, 551, 569], "ζ = 1/2*": [28, 29, 38, 43, 47, 47, 54, 57, 58, 59, 63, 64, 83, 90, 94, 100, 101, 105, 108, 121, 129, 129, 136, 145, 148, 150, 155, 159, 170, 173, 182, 182, 197, 200, 206, 213, 215, 218, 231, 235, 237, 256, 258, 274, 275, 284, 287, 289, 305, 321, 322, 360, 372, 378, 410, 419, 442, 460, 466, 484, 489, 506, 531, 534, 558, 576], "ζ = 1": [27, 33, 40, 50, 54, 56, 56, 57, 63, 66, 68, 68, 75, 80, 94, 99, 103, 108, 110, 112, 122, 132, 136, 145, 151, 160, 160, 165, 172, 173, 174, 174, 198, 204, 208, 213, 222, 225, 237, 246, 248, 255, 261, 264, 269, 276, 283, 293, 299, 300, 310, 368, 381, 386, 409, 441, 444, 457, 461, 462, 474, 498, 528, 552, 563, 582]}, "(0, ζ, 0)": {"ζ = 0": [0, 0, 0, 35, 42, 47, 51, 54, 58, 60, 61, 64, 71, 75, 95, 98, 103, 109, 115, 119, 137, 139, 139, 151, 151, 153, 159, 160, 166, 171, 174, 178, 191, 193, 194, 199, 212, 224, 227, 232, 235, 263, 267, 272, 272, 277, 289, 294, 295, 344, 344, 346, 347, 380, 404, 416, 458, 473, 480, 483, 492, 506, 521, 534, 558, 569], "ζ = 1/2*": [33, 37, 39, 41, 44, 49, 55, 57, 61, 68, 69, 74, 80, 90, 91, 95, 99, 102, 103, 113, 127, 130, 136, 145, 146, 160, 160, 164, 167, 178, 182, 184, 197, 202, 205, 214, 220, 222, 224, 236, 243, 250, 257, 258, 280, 280, 283, 284, 293, 322, 325, 372, 372, 382, 411, 419, 442, 457, 472, 484, 492, 504, 525, 536, 559, 577], "ζ = 1": [27, 33, 40, 50, 54, 56, 56, 57, 63, 66, 68, 68, 75, 80, 94, 99, 103, 108, 110, 112, 122, 132, 136, 145, 151, 160, 160, 165, 172, 173, 174, 174, 198, 204, 208, 213, 222, 225, 237, 246, 248, 255, 261, 264, 269, 276, 283, 293, 299, 300, 310, 368, 381, 386, 409, 441, 444, 457, 461, 462, 474, 498, 528, 552, 563, 582]}, "(0, 0, ζ)": {"ζ = 0": [0, 0, 0, 36, 41, 46, 51, 56, 58, 59, 61, 67, 68, 80, 95, 99, 102, 107, 109, 119, 132, 137, 139, 151, 153, 153, 159, 160, 166, 174, 178, 184, 186, 191, 194, 199, 222, 227, 232, 234, 248, 262, 264, 272, 272, 285, 289, 292, 295, 344, 346, 347, 365, 375, 404, 416, 459, 460, 480, 483, 485, 516, 521, 534, 541, 569], "ζ = 1/4*": [22, 24, 36, 45, 48, 50, 52, 58, 59, 60, 67, 69, 73, 88, 91, 91, 93, 111, 112, 122, 122, 127, 143, 143, 149, 149, 162, 165, 176, 183, 183, 188, 190, 191, 199, 204, 225, 225, 230, 235, 250, 256, 258, 272, 275, 283, 289, 291, 292, 336, 347, 350, 364, 365, 417, 419, 457, 460, 465, 472, 492, 505, 525, 536, 557, 572], "ζ = 1/2": [35, 35, 42, 42, 50, 50, 59, 59, 60, 60, 71, 71, 77, 77, 96, 96, 103, 103, 110, 110, 126, 126, 141, 141, 147, 147, 160, 160, 184, 184, 189, 189, 194, 194, 212, 212, 222, 222, 235, 235, 252, 252, 263, 263, 283, 283, 290, 290, 298, 298, 349, 349, 365, 365, 431, 431, 446, 446, 462, 462, 495, 495, 534, 534, 571, 571]}}, "density_of_states": {"bin_width_cm-1": 40, "percent_of_modes": [4, 15, 11, 10, 10, 10, 9, 6, 3, 3, 3, 6, 3, 3, 3]}, "mean_frequency_cm-1": 229, "mean_frequency_by_element_cm-1": {"Ag": 75, "Cu": 208, "Fe": 280, "F": 268}, "debye_temperature_of_the_mean_frequency_K": 439, "widest_gap_cm-1": 14, "branch_groups": [{"branches": 54, "range_cm-1": [0, 386], "kinetic_energy_percent": {"F": 59, "Ag": 22}}, {"branches": 12, "range_cm-1": [400, 584], "kinetic_energy_percent": {"F": 83, "Fe": 11}}], "zero_point_energy_meV_per_atom": 42.5, "vibrational_free_energy_meV_per_atom": {"50 K": 42, "100 K": 38, "200 K": 20, "298 K": -7, "600 K": -132, "1000 K": -354}, "vibrational_entropy_J_per_K_mol_atoms": {"50 K": 4.5, "100 K": 11.2, "200 K": 22.5, "298 K": 30.8, "600 K": 47.0, "1000 K": 59.5}, "isochoric_heat_capacity_J_per_K_mol_atoms": {"50 K": 6.8, "100 K": 13.0, "200 K": 19.4, "298 K": 21.9, "600 K": 24.1, "1000 K": 24.6}, "isochoric_specific_heat_at_298_K_J_per_g_K": 0.515, "mean_on_site_force_constant_N_per_m": {"Ag": 52, "Cu": 224, "Fe": 333, "F": 105}, "rms_displacement_along_one_axis_at_298_K_Å": {"Ag": 0.156, "Cu": 0.106, "Fe": 0.091, "F": 0.147}, "rms_displacement_along_one_axis_at_0_K_Å": {"Ag": 0.052, "Cu": 0.045, "Fe": 0.041, "F": 0.071}, "rms_displacement_by_axis_at_298_K_Å": {"Ag": {"a": 0.136, "b": 0.155, "c": 0.15}, "Cu": {"a": 0.099, "b": 0.107, "c": 0.101}, "Fe": {"a": 0.085, "b": 0.099, "c": 0.081}, "F": {"a": 0.146, "b": 0.149, "c": 0.139}}}, "structure": {"cell": {"a": 12.566, "b": 7.474, "c": 7.552, "beta": 124.05}, "sites": [["Ag", "4a", 0, 0, 0], ["Ag", "4c", 0.25, 0.25, 0], ["Cu", "4d", 0.25, 0.25, 0.5], ["Fe", "4b", 0, 0.5, 0], ["F", "4e", 0, 0.5697, 0.25], ["F", "8f", 0.1156, 0.3073, 0.149], ["F", "8f", 0.1419, 0.3364, 0.5943], ["F", "8f", 0.1577, 0.0316, 0.4231]], "relaxed_in": "r²SCAN+U (U = 2.5 eV on Fe)", "starting_structure": "a guess, made by putting other elements into another crystal's structure, and relaxing or resizing it with learned potentials"}, "ground_state": {"method": "r²SCAN+U", "program": "dft", "energy_above_hull_meV_per_atom": 7, "magnetic_order": "antiferromagnetic"}, "notes_on_the_results": {"notes": ["The optical frequencies at Γ are without the shift of the longitudinal modes, which takes none above the highest.", "The zone's boundary is listed only where a wave doubles the cell. The softest mode there has 59% of its kinetic energy on Ag and 40% on F. F moves furthest.", "The forces are those of its calculated antiferromagnetic order at 0 K.", "The remaining notes are on the crystal's structure and ground state.", "The crystal's relaxation began in space group Imma with 22 atoms in the primitive cell, and didn't keep that symmetry.", "The crystal has moments on Cu, which has no U, and in our tests on such compounds the gap in r²SCAN+U was typically a third of HSE06's."]}, "run_times": {"this_property": ["r²SCAN+U single point, 165 runs (spin-polarised): from 44 s (22 atoms, 128 k-points) to 7.4 min (44 atoms, 64 k-points) on 16 vCPUs, summing to 5.8 h.", "PBEsol+U single point, 4 runs (22 atoms, spin-polarised): from 12 s (24 k-points, light settings) to 37 s (36 k-points) on 4 vCPUs, summing to 98 s.", "PBEsol+U single point (22 atoms, 5×5×5 k-mesh, spin-polarised): 21 s on 16 vCPUs (AMD EPYC).", "PBEsol+U search for the lowest filling of the orbitals, 2 runs (22 atoms, 2×2×2 k-mesh, spin-polarised, light settings): 16 to 36 s each on 4 vCPUs.", "PBEsol+U relaxation (22 atoms, 36 k-points, spin-polarised, 6 steps): 21 s on 16 vCPUs (AMD EPYC).", "PBEsol+U single point with band energies, 2 runs (22 atoms, 5×5×5 k-mesh, spin-polarised): 38 s (bands at 98 k-points) and 68 s (bands at 132 k-points) on 16 vCPUs (AMD EPYC).", "PBEsol+U DFPT permittivity and Born charges with their ground state (22 atoms, 75 k-points, further k-points of its own for the field's response, spin-polarised): 1.9 min on 16 vCPUs (AMD EPYC).", "phonopy, phonon spectrum and thermal properties from given force constants (22 atoms): 7 s on 4 vCPUs (AMD EPYC).", "phonopy, phonon density of states from given force constants (22 atoms): 3 s on 4 vCPUs (AMD EPYC).", "phonopy, phonon dispersion from given force constants (22 atoms): 2 s on 4 vCPUs (AMD EPYC).", "Together these used 93 vCPU-hours."]}}